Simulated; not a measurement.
{"formula": "PuTcB4", "space_group": "Pbam", "property": "Bader charges", "method": {"name": "r²SCAN, with Bader's analysis of the density", "program": "our DFT code", "known_error": "In our tests on over 100 crystals, our DFT code's and VASP's mean charges of an element differed by 0.01 e in the median, and by about 0.3 e at most, in perchlorates, where our DFT code's match a calculation with all the electrons."}, "notes": ["Sites are numbered by element in the order of the structure's list, and are given only where an element's atoms differ by 0.05 e or more.", "A Bader charge is not an oxidation state: in a salt it's usually smaller, and in an alloy it also counts how the atoms share the space.", "Our own script averages the atoms' charges, and gives any maximum of the density on a bond between two like atoms of a non-metal or metalloid to those atoms.", "Electrons between the atoms, as in an electride, count as an atom's unless the density has a maximum there.", "The values leave out spin–orbit coupling.", "The remaining notes are on the crystal's structure and ground state.", "A partly filled 5f shell has several states in r²SCAN, and a calculation can end in one that is up to 0.1 eV per atom above the lowest, with another gap and another ranking of the magnetic orders. In our tests, r²SCAN's volumes for metals with moments on plutonium ran from 6% too small to 10% too large.", "The ground state's moments on plutonium are the spins alone, without the orbital moments that spin–orbit coupling brings. The real moments on plutonium, and their order, may be quite different, and in many such metals they vanish.", "DFT can miss strong correlation in the 5f bands of plutonium, so the real states at the Fermi level may be quite different.", "r²SCAN can give a metal moments that are too large, or that the real one lacks, and can choose the wrong order."], "structure": {"cell": {"a": 5.971, "b": 11.562, "c": 3.613}, "sites": [["Pu", "4g", 0.1252, 0.1506, 0], ["Tc", "4g", 0.1331, 0.4095, 0], ["B", "4h", 0.0235, 0.6915, 0.5], ["B", "4h", 0.1126, 0.5469, 0.5], ["B", "4h", 0.1372, 0.9688, 0.5], ["B", "4h", 0.2129, 0.8151, 0.5]], "relaxed_in": "r²SCAN", "starting_structure": "a calculated one from the Materials Project"}, "values": {"mean_charges_e": {"Pu": 1.55, "Tc": 0.39, "B": -0.48}, "charges_of_unlike_sites_e": {"B1": -0.47, "B2": -0.5, "B3": -0.45, "B4": -0.51}, "mean_basin_volumes_Å3": {"Pu": 16.6, "Tc": 13.2, "B": 8.2}}, "ground_state": {"method": "r²SCAN", "program": "our DFT code", "energy_above_hull_meV_per_atom": 0, "magnetic_order": "antiferromagnetic"}, "run_times": {"this_property": ["Our DFT code, r²SCAN single point with Bader charges (48 atoms, 180 k-points, spin-polarised): 2.5 min on 16 vCPUs (AMD EPYC)."]}}